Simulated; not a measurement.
{"fragment": "SiOCH(CH2N(CH3)2)(CH3)", "formula": "SiC5H12NO", "face": "NiSi(111)", "about": "Part of a network of reactions for the thermal atomic layer deposition of NiSi on itself. The slab was cut from the crystal at rev-vdW-DF2's lattice (a = 5.156, b = 3.364, c = 5.600 Å), and is 8.2 Å thick, with its lowest 57% of atoms held and Ni and Si outermost. In rev-vdW-DF2 it had the lowest surface energy, by only 1 to 3%, of 39 endings of 9 low-index faces that aren't polar, each in its smallest cell, at chemical potentials midway between those of the film's equilibria with its two neighbouring solids. In rev-vdW-DF2's tests of this slab with Cl, CO and an adatom, a finer k-mesh than the energies' moved an energy of adsorption by up to 0.01 eV (0.8%), a wider cell (where the site was the same) by 0.009 eV (0.7%), and more held layers by 0.03 eV (2.3%), where the percentages are of those energies' mean size.", "method": "Plane-wave PAW DFT. rev-vdW-DF2 made the structures and vibrations, from starts that learned potentials proposed, and r²SCAN+rVV10, optB88-vdW and RPBE are single points on those structures. optB88-vdW is close kin to rev-vdW-DF2, so their agreement shows little, and RPBE has no dispersion, so it binds large fragments too weakly. A star marks what is adsorbed. Each fragment is alone in its cell on a clean face, where a film that grows is crowded and rough. Energies are electronic, with no zero-point energy unless they say so. The slab is Ni42Si48, with its lowest 51 atoms held, in a cell of 1.16 nm² by 25 Å, with a dipole correction. Its k-mesh is 2×2 shifted for structures and 3×3 shifted for energies, which are extrapolated from a Gaussian smearing of 0.2 eV. Each energy had a search for lower electronic states. rev-vdW-DF2's also tested for a magnet, and the other methods have spin only where it found one. Free molecules and solids were relaxed in rev-vdW-DF2 too, in cells and meshes of their own, and each method has one cutoff for them and the slab. Atoms count as bonded within 1.22 times the sum of their covalent radii plus 0.1 Å, and hollows of different stacking aren't told apart. Wavenumbers are with the slab held still, so by the reduced mass the stretch of a bond to one of its atoms is too low, by up to about half where that atom is much the lighter.", "search": "The learned potential PET-MAD relaxed 112 starts, which were made by docking it at random sites. It then tried 96 changes to the lowest. Another learned potential relaxed 144 more starts. DFT relaxed 4 of the proposed structures.", "known_errors": ["Against 9 binding energies of H, O and small molecules on Ru, Rh and Ir, derived from measurements, the mean absolute error was 0.33 eV (29% of the mean size) in rev-vdW-DF2, 0.49 (43%) in r²SCAN+rVV10, 0.33 (29%) in optB88-vdW and 0.29 (25%) in RPBE. In rev-vdW-DF2, all of them were too strong. RPBE's error is mostly that of NH₃ and two alkanes, which it binds too weakly or not at all. In rev-vdW-DF2, 7 differences between them of over 0.2 eV (0.61 on average) were 25% off, and 100% had the right sign. So rev-vdW-DF2 missed our pass mark (0.2 eV and 25%, with differences under 50% off and 85% right in sign). Trends between faces are barely tested. No measured case had a halogen, a precursor or a large ligand, or was on Mo or a compound.", "A random 75 early fragments were searched again, about three times as hard and from another seed. In rev-vdW-DF2 that found a state over 0.1 eV lower (3% of a mean formation energy) in 6 of them, by at most 0.8 eV. The larger ones among them had had about 50 to 65 starts on PET-MAD, where later ones have 112."], "first_starts_that_became_something_else_on_PET-MAD": {"dmap* + Si*": 10, "cyclo[CH(CH3)CH2N(CH3)2SiO]*": 7}, "formation_energy_eV": {"reaction": "5 CH4(g) + NH3(g) + H2O(g) + SiH4(g) → SiOCH(CH2N(CH3)2)(CH3)* + 8.5 H2(g)", "rev-vdW-DF2": 1.89, "r²SCAN+rVV10": 2.08, "optB88-vdW": 1.92, "RPBE": 4.6, "range": "2.71 eV, 103% of their mean size (0.19 eV without RPBE)", "signs": "agree"}, "in_rev-vdW-DF2": {"bonded": "N to 1 Si; Si to 2 Ni and 3 Si", "bonds_to_the_slab_Å": {"N10–Si(s)": [2.09], "Si20–Si(s)": [2.37, 2.4, 2.42], "Si20–Ni(s)": [2.56, 2.63]}, "own_bonds_Å": {"C1–C5": 1.52, "C5–C7": 1.54, "C7–N10": 1.51, "N10–C11": 1.49, "N10–C15": 1.49, "C5–O19": 1.44, "O19–Si20": 1.68}, "bader_charge_e": -0.01, "bader_charges_e": {"C1": 0.03, "C5": 0.49, "C7": 0.25, "N10": -1.09, "C11": 0.26, "C15": 0.27, "O19": -1.33, "Si20": 0.82}, "work_function_eV": {"clean": 4.92, "with_it": 3.66}, "d_band_centre_of_the_bonded_atoms_when_clean_eV": -2.1, "largest_move_of_a_slab_atom_Å": 0.25, "wavenumbers_cm-1": "64 90 97 131 149 169 192 229 238 260 276 301 315 327 342 366 426 445 480 503 715 807 877 886 943 963 992 1033 1078 1087 1110 1137 1169 1207 1266 1302 1331 1353 1364 1385 1405 1418 1423 1429 1431 1444 1447 1451 2869 2911 2922 2930 2947 2969 3002 3009 3013 3026 3030 3044", "poses_and_their_eV_above_it_on_the_structures_mesh": [["N to 1 Si; Si to 2 Ni and 3 Si", 0.0], ["N to 1 Si; Si to 2 Ni and 3 Si", 0.05], ["N to 1 Si; Si to 2 Ni and 3 Si", 0.22], ["N to 1 Si; Si to 1 Ni and 3 Si", 0.52]], "structure_Å": "C1 0.00 0.00 3.91; H2 1.06 0.21 3.74; H3 -0.08 -0.76 4.71; H4 -0.49 0.92 4.25; C5 -0.64 -0.51 2.63; H6 -0.51 0.25 1.83; C7 -2.15 -0.82 2.79; H8 -2.42 -0.83 3.86; H9 -2.36 -1.81 2.37; N10 -3.09 0.14 2.11; C11 -4.47 -0.25 2.51; H12 -5.19 0.42 2.01; H13 -4.58 -0.17 3.60; H14 -4.66 -1.28 2.19; C15 -2.86 1.53 2.60; H16 -1.87 1.88 2.28; H17 -2.95 1.55 3.70; H18 -3.62 2.19 2.16; O19 0.06 -1.71 2.26; Si20 0.15 -2.34 0.70; Si(s) -2.91 0.01 0.03; Ni(s) 1.44 -1.48 -1.33; Si(s) -0.62 -0.55 -0.73; Si(s) -0.89 -4.28 -0.19; Ni(s) -2.29 -2.27 -0.27; Si(s) 2.30 -3.21 0.10"}, "run_times": ["a search for a fragment's poses with the learned potential PET-MAD (110 atoms): 773 s on 16 vCPUs (Intel Xeon).", "relaxations with a learned potential, and not DFT (110 atoms): 28 s on one shared H100.", "rev-vdW-DF2 relaxation of a slab, 5 runs (90 to 110 atoms): 40 to 367 s each on 16 vCPUs (AMD EPYC, Intel Xeon).", "rev-vdW-DF2 single point on a slab, with a search for lower electronic states, 3 runs (90 to 110 atoms): 27 to 515 s each on 16 vCPUs (AMD EPYC, Intel Xeon).", "r²SCAN+rVV10 single point on a slab, with a search for lower electronic states, 2 runs (90 to 110 atoms): 126 to 161 s each on 16 vCPUs (AMD EPYC).", "optB88-vdW single point on a slab, with a search for lower electronic states, 2 runs (90 to 110 atoms): 44 to 97 s each on 16 vCPUs (AMD EPYC, Intel Xeon).", "RPBE single point on a slab, with a search for lower electronic states, 2 runs (90 to 110 atoms): 29 to 207 s each on 16 vCPUs (AMD EPYC, Intel Xeon).", "rev-vdW-DF2 force constants of an adsorbate by finite differences in the DFT code, 4 runs (110 atoms): 528 to 2,083 s each on 16 vCPUs (AMD EPYC, Intel Xeon)."]}